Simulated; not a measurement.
{"series": "A free film of a compound in the phase wurtzite (P6₃mc) with (0001) faces, 6 layers of cations thick, in a 2×2 cell, at its crystal's own lattice, with 3 × (Cl⁻ added on the polarisation's positive face and H⁺ added on its negative one) in the cell", "what_changes": "the compound", "about": "These values are gathered from the members' own records, and the series may have further members that aren't given here. A pair of members is compared in the methods that have both. The methods disagree on it if two put it in opposite orders, each by more than any stated margin, and it's otherwise too close to tell if one is within that margin. Signs are counted likewise. A percentage is null where the mean size is within the margin. Agreement between methods doesn't show that they're right.", "quantities": [{"quantity": "the mean surface energy of its two faces, against free HCl at 0 K, in J/m²", "methods_and_checks": ["Single points, in VASP unless another code is named, on r²SCAN+rVV10 structures that the learned potential PET-MAD searched, at 0 K with static nuclei. One-shot HSE06 is HSE06's energy and levels on r²SCAN+rVV10's orbitals, without self-consistency. It hasn't been checked against measurements. A search with twice the effort, from another seed, found a lower form, by over 0.02 J/m², in 3 of 34 films with an ending or moved ions that keep their phase. The largest gain was 0.09 J/m², or 8% of their mean surface energy. The records give the forms so found, but a film with no such start may have missed as much."], "members": [{"member": "AlN", "note": "The bare film that its change counts from is only metastable, 0.69 J/m² over one that has left the phase, in r²SCAN+rVV10.", "r²SCAN+rVV10": 0.14, "r²SCAN": 0.072, "PBEsol": 0.052, "LDA": -0.022, "one-shot HSE06": 0.099, "HSE06": 0.096}, {"member": "GaN", "r²SCAN+rVV10": 0.012, "r²SCAN": -0.079, "PBEsol": -0.065, "LDA": -0.122, "one-shot HSE06": -0.056}, {"member": "ZnO", "note": "Its faces have over 11 μC/cm² of uncancelled charge. The gap of the film is closed in r²SCAN+rVV10, so electrons may have moved between its faces or into empty states. Its k-mesh is then too coarse, so its energies and the vacuum's step are unsure, and no band edge is given. The bare film that its change counts from is only metastable, 0.14 J/m² over one that has left the phase, in r²SCAN+rVV10."}], "agreement": {"margin": 0.02, "all methods": {"on_each_member's_sign": {"agree": 0, "disagree": 1, "too_close_to_tell": 1}, "on_each_pair's_order": {"agree": 1, "disagree": 0}}, "r²SCAN against r²SCAN+rVV10": {"on_each_member's_sign": {"agree": 1, "disagree": 0, "too_close_to_tell": 1}, "on_each_pair's_order": {"agree": 1, "disagree": 0}, "mean_difference": -0.0795, "mean_absolute_difference_as_percent_of_the_mean_size": 104.6, "mean_absolute_difference_in_changes_between_members_as_percent_of_their_mean_size": 18.0}, "PBEsol against r²SCAN+rVV10": {"on_each_member's_sign": {"agree": 1, "disagree": 0, "too_close_to_tell": 1}, "on_each_pair's_order": {"agree": 1, "disagree": 0}, "mean_difference": -0.0825, "mean_absolute_difference_as_percent_of_the_mean_size": 108.6, "mean_absolute_difference_in_changes_between_members_as_percent_of_their_mean_size": 8.6}, "LDA against r²SCAN+rVV10": {"on_each_member's_sign": {"agree": 0, "disagree": 1, "too_close_to_tell": 1}, "on_each_pair's_order": {"agree": 1, "disagree": 0}, "mean_difference": -0.148, "mean_absolute_difference_as_percent_of_the_mean_size": 194.7, "mean_absolute_difference_in_changes_between_members_as_percent_of_their_mean_size": 21.9}, "one-shot HSE06 against r²SCAN+rVV10": {"on_each_member's_sign": {"agree": 1, "disagree": 0, "too_close_to_tell": 1}, "on_each_pair's_order": {"agree": 1, "disagree": 0}, "mean_difference": -0.0545, "mean_absolute_difference_as_percent_of_the_mean_size": 71.7, "mean_absolute_difference_in_changes_between_members_as_percent_of_their_mean_size": 21.1}}}, {"quantity": "the film's energy over the compound's usual crystal, against free HCl at 0 K, in meV per cation", "methods_and_checks": ["Single points, in VASP unless another code is named, on r²SCAN+rVV10 structures that the learned potential PET-MAD searched, at 0 K with static nuclei. One-shot HSE06 is HSE06's energy and levels on r²SCAN+rVV10's orbitals, without self-consistency. It hasn't been checked against measurements. A search with twice the effort, from another seed, found a lower form, by over 0.02 J/m², in 3 of 34 films with an ending or moved ions that keep their phase. The largest gain was 0.09 J/m², or 8% of their mean surface energy. The records give the forms so found, but a film with no such start may have missed as much."], "members": [{"member": "AlN", "note": "The bare film that its change counts from is only metastable, 0.69 J/m² over one that has left the phase, in r²SCAN+rVV10.", "r²SCAN+rVV10": 24.2, "r²SCAN": 12.5, "PBEsol": 9.1, "LDA": -3.8, "one-shot HSE06": 17.2, "HSE06": 16.7}, {"member": "GaN", "r²SCAN+rVV10": 2.1, "r²SCAN": -14.4, "PBEsol": -11.9, "LDA": -22.3, "one-shot HSE06": -10.2}, {"member": "ZnO", "note": "Its faces have over 11 μC/cm² of uncancelled charge. The gap of the film is closed in r²SCAN+rVV10, so electrons may have moved between its faces or into empty states. Its k-mesh is then too coarse, so its energies and the vacuum's step are unsure, and no band edge is given. The bare film that its change counts from is only metastable, 0.14 J/m² over one that has left the phase, in r²SCAN+rVV10.", "r²SCAN+rVV10": 88.1, "r²SCAN": 76.7, "PBEsol": 58.7, "LDA": 60.1}], "agreement": {"margin": 3.0, "all methods": {"on_each_member's_sign": {"agree": 1, "disagree": 1, "too_close_to_tell": 1}, "on_each_pair's_order": {"agree": 3, "disagree": 0}}, "r²SCAN against r²SCAN+rVV10": {"on_each_member's_sign": {"agree": 2, "disagree": 0, "too_close_to_tell": 1}, "on_each_pair's_order": {"agree": 3, "disagree": 0}, "mean_difference": -13.2, "mean_absolute_difference_as_percent_of_the_mean_size": 34.6, "mean_absolute_difference_in_changes_between_members_as_percent_of_their_mean_size": 5.9}, "PBEsol against r²SCAN+rVV10": {"on_each_member's_sign": {"agree": 2, "disagree": 0, "too_close_to_tell": 1}, "on_each_pair's_order": {"agree": 3, "disagree": 0}, "mean_difference": -19.5, "mean_absolute_difference_as_percent_of_the_mean_size": 51.1, "mean_absolute_difference_in_changes_between_members_as_percent_of_their_mean_size": 17.9}, "LDA against r²SCAN+rVV10": {"on_each_member's_sign": {"agree": 1, "disagree": 1, "too_close_to_tell": 1}, "on_each_pair's_order": {"agree": 3, "disagree": 0}, "mean_difference": -26.8, "mean_absolute_difference_as_percent_of_the_mean_size": 70.3, "mean_absolute_difference_in_changes_between_members_as_percent_of_their_mean_size": 4.2}, "one-shot HSE06 against r²SCAN+rVV10": {"on_each_member's_sign": {"agree": 1, "disagree": 0, "too_close_to_tell": 1}, "on_each_pair's_order": {"agree": 1, "disagree": 0}, "mean_difference": -9.65, "mean_absolute_difference_as_percent_of_the_mean_size": 73.4, "mean_absolute_difference_in_changes_between_members_as_percent_of_their_mean_size": 24.0}}}, {"quantity": "the film's gap, in eV", "methods_and_checks": ["Single points, in VASP unless another code is named, on r²SCAN+rVV10 structures that the learned potential PET-MAD searched, at 0 K with static nuclei. One-shot HSE06 is HSE06's energy and levels on r²SCAN+rVV10's orbitals, without self-consistency. The crystals' ionisation energies in HSE06, one-shot or self-consistent, against 9 from photoemission on oxides and GaN: 7% off on average (our mark is 10%), and 3 are too large in size; the changes between them are 71% off (mark 50%), and 24 of 27 go the right way. This missed our marks. A search with twice the effort, from another seed, found a lower form, by over 0.02 J/m², in 3 of 34 films with an ending or moved ions that keep their phase. The largest gain was 0.09 J/m², or 8% of their mean surface energy. The records give the forms so found, but a film with no such start may have missed as much. With hydrogen on the faces, the levels depend on which of several nearly tied arrangements is lowest. In 33 of our first 94 watered films with several forms, those within 0.1 eV of each other differed by over 0.5 eV in the vacuum's step, and by up to 1.9 eV, or 30% of an ionisation energy. One-shot gaps are wider than self-consistent ones by 10% in TiO2, 32% in CeO2, and within 5% of them in our other compounds that had both."], "members": [{"member": "AlN", "note": "The bare film that its change counts from is only metastable, 0.69 J/m² over one that has left the phase, in r²SCAN+rVV10.", "r²SCAN+rVV10": 2.76, "one-shot HSE06": 3.38, "HSE06": 3.25}, {"member": "GaN", "r²SCAN+rVV10": 2.39, "one-shot HSE06": 3.24}, {"member": "ZnO", "note": "Its faces have over 11 μC/cm² of uncancelled charge. The gap of the film is closed in r²SCAN+rVV10, so electrons may have moved between its faces or into empty states. Its k-mesh is then too coarse, so its energies and the vacuum's step are unsure, and no band edge is given. The bare film that its change counts from is only metastable, 0.14 J/m² over one that has left the phase, in r²SCAN+rVV10."}], "agreement": {"margin": 0.05, "all methods": {"on_each_member's_sign": {"agree": 2, "disagree": 0}, "on_each_pair's_order": {"agree": 1, "disagree": 0}}, "one-shot HSE06 against r²SCAN+rVV10": {"on_each_member's_sign": {"agree": 2, "disagree": 0}, "on_each_pair's_order": {"agree": 1, "disagree": 0}, "mean_difference": 0.735, "mean_absolute_difference_as_percent_of_the_mean_size": 28.5, "mean_absolute_difference_in_changes_between_members_as_percent_of_their_mean_size": 62.2}}}, {"quantity": "the crystal's ionisation energy through the film's faces, as their mean, in eV", "methods_and_checks": ["Single points, in VASP unless another code is named, on r²SCAN+rVV10 structures that the learned potential PET-MAD searched, at 0 K with static nuclei. One-shot HSE06 is HSE06's energy and levels on r²SCAN+rVV10's orbitals, without self-consistency. The crystals' ionisation energies in HSE06, one-shot or self-consistent, against 9 from photoemission on oxides and GaN: 7% off on average (our mark is 10%), and 3 are too large in size; the changes between them are 71% off (mark 50%), and 24 of 27 go the right way. This missed our marks. A search with twice the effort, from another seed, found a lower form, by over 0.02 J/m², in 3 of 34 films with an ending or moved ions that keep their phase. The largest gain was 0.09 J/m², or 8% of their mean surface energy. The records give the forms so found, but a film with no such start may have missed as much. With hydrogen on the faces, the levels depend on which of several nearly tied arrangements is lowest. In 33 of our first 94 watered films with several forms, those within 0.1 eV of each other differed by over 0.5 eV in the vacuum's step, and by up to 1.9 eV, or 30% of an ionisation energy. One-shot gaps are wider than self-consistent ones by 10% in TiO2, 32% in CeO2, and within 5% of them in our other compounds that had both."], "members": [{"member": "AlN", "note": "The bare film that its change counts from is only metastable, 0.69 J/m² over one that has left the phase, in r²SCAN+rVV10.", "r²SCAN+rVV10": 6.49, "one-shot HSE06": 7.05, "HSE06": 7.01}, {"member": "GaN", "r²SCAN+rVV10": 6.12, "one-shot HSE06": 6.67}, {"member": "ZnO", "note": "Its faces have over 11 μC/cm² of uncancelled charge. The gap of the film is closed in r²SCAN+rVV10, so electrons may have moved between its faces or into empty states. Its k-mesh is then too coarse, so its energies and the vacuum's step are unsure, and no band edge is given. The bare film that its change counts from is only metastable, 0.14 J/m² over one that has left the phase, in r²SCAN+rVV10."}], "agreement": {"margin": 0.05, "all methods": {"on_each_member's_sign": {"agree": 2, "disagree": 0}, "on_each_pair's_order": {"agree": 1, "disagree": 0}}, "one-shot HSE06 against r²SCAN+rVV10": {"on_each_member's_sign": {"agree": 2, "disagree": 0}, "on_each_pair's_order": {"agree": 1, "disagree": 0}, "mean_difference": 0.555, "mean_absolute_difference_as_percent_of_the_mean_size": 8.8, "mean_absolute_difference_in_changes_between_members_as_percent_of_their_mean_size": 2.7}}}, {"quantity": "the energy of the change from the bare film, against free HCl at 0 K, in eV for each pair of charges", "methods_and_checks": ["Single points, in VASP unless another code is named, on r²SCAN+rVV10 structures that the learned potential PET-MAD searched, at 0 K with static nuclei. One-shot HSE06 is HSE06's energy and levels on r²SCAN+rVV10's orbitals, without self-consistency. It hasn't been checked against measurements. A search with twice the effort, from another seed, found a lower form, by over 0.02 J/m², in 3 of 34 films with an ending or moved ions that keep their phase. The largest gain was 0.09 J/m², or 8% of their mean surface energy. The records give the forms so found, but a film with no such start may have missed as much."], "members": [{"member": "AlN", "note": "The bare film that its change counts from is only metastable, 0.69 J/m² over one that has left the phase, in r²SCAN+rVV10.", "r²SCAN+rVV10": -5.356, "r²SCAN": -5.212, "PBEsol": -4.936, "LDA": -5.176}, {"member": "GaN", "r²SCAN+rVV10": -5.109, "r²SCAN": -4.934, "PBEsol": -4.604, "LDA": -4.89}, {"member": "ZnO", "note": "Its faces have over 11 μC/cm² of uncancelled charge. The gap of the film is closed in r²SCAN+rVV10, so electrons may have moved between its faces or into empty states. Its k-mesh is then too coarse, so its energies and the vacuum's step are unsure, and no band edge is given. The bare film that its change counts from is only metastable, 0.14 J/m² over one that has left the phase, in r²SCAN+rVV10.", "r²SCAN+rVV10": -2.292, "r²SCAN": -2.171, "PBEsol": -2.021, "LDA": -2.02}], "agreement": {"margin": 0.03, "all methods": {"on_each_member's_sign": {"agree": 3, "disagree": 0}, "on_each_pair's_order": {"agree": 3, "disagree": 0}}, "r²SCAN against r²SCAN+rVV10": {"on_each_member's_sign": {"agree": 3, "disagree": 0}, "on_each_pair's_order": {"agree": 3, "disagree": 0}, "mean_difference": 0.147, "mean_absolute_difference_as_percent_of_the_mean_size": 3.4, "mean_absolute_difference_in_changes_between_members_as_percent_of_their_mean_size": 1.8}, "PBEsol against r²SCAN+rVV10": {"on_each_member's_sign": {"agree": 3, "disagree": 0}, "on_each_pair's_order": {"agree": 3, "disagree": 0}, "mean_difference": 0.399, "mean_absolute_difference_as_percent_of_the_mean_size": 9.4, "mean_absolute_difference_in_changes_between_members_as_percent_of_their_mean_size": 7.6}, "LDA against r²SCAN+rVV10": {"on_each_member's_sign": {"agree": 3, "disagree": 0}, "on_each_pair's_order": {"agree": 3, "disagree": 0}, "mean_difference": 0.224, "mean_absolute_difference_as_percent_of_the_mean_size": 5.3, "mean_absolute_difference_in_changes_between_members_as_percent_of_their_mean_size": 3.0}}}, {"quantity": "the mean surface stress, in N/m", "methods_and_checks": ["Single points, in VASP unless another code is named, on r²SCAN+rVV10 structures that the learned potential PET-MAD searched, at 0 K with static nuclei. One-shot HSE06 is HSE06's energy and levels on r²SCAN+rVV10's orbitals, without self-consistency. It hasn't been checked against measurements. A search with twice the effort, from another seed, found a lower form, by over 0.02 J/m², in 3 of 34 films with an ending or moved ions that keep their phase. The largest gain was 0.09 J/m², or 8% of their mean surface energy. The records give the forms so found, but a film with no such start may have missed as much."], "members": [{"member": "AlN", "note": "The bare film that its change counts from is only metastable, 0.69 J/m² over one that has left the phase, in r²SCAN+rVV10.", "r²SCAN+rVV10": 1.03}, {"member": "GaN", "r²SCAN+rVV10": 0.36}, {"member": "ZnO", "note": "Its faces have over 11 μC/cm² of uncancelled charge. The gap of the film is closed in r²SCAN+rVV10, so electrons may have moved between its faces or into empty states. Its k-mesh is then too coarse, so its energies and the vacuum's step are unsure, and no band edge is given. The bare film that its change counts from is only metastable, 0.14 J/m² over one that has left the phase, in r²SCAN+rVV10."}]}, {"quantity": "the vacuum's level beside the polarisation's negative face, over that beside its positive one, in eV", "methods_and_checks": ["Single points, in VASP unless another code is named, on r²SCAN+rVV10 structures that the learned potential PET-MAD searched, at 0 K with static nuclei. One-shot HSE06 is HSE06's energy and levels on r²SCAN+rVV10's orbitals, without self-consistency. It hasn't been checked against measurements. A search with twice the effort, from another seed, found a lower form, by over 0.02 J/m², in 3 of 34 films with an ending or moved ions that keep their phase. The largest gain was 0.09 J/m², or 8% of their mean surface energy. The records give the forms so found, but a film with no such start may have missed as much. With hydrogen on the faces, the levels depend on which of several nearly tied arrangements is lowest. In 33 of our first 94 watered films with several forms, those within 0.1 eV of each other differed by over 0.5 eV in the vacuum's step, and by up to 1.9 eV, or 30% of an ionisation energy."], "members": [{"member": "AlN", "note": "The bare film that its change counts from is only metastable, 0.69 J/m² over one that has left the phase, in r²SCAN+rVV10.", "r²SCAN+rVV10": -4.43, "r²SCAN": -4.46, "PBEsol": -4.27, "LDA": -4.28}, {"member": "GaN", "r²SCAN+rVV10": -3.7, "r²SCAN": -3.74, "PBEsol": -3.58, "LDA": -3.57}, {"member": "ZnO", "note": "Its faces have over 11 μC/cm² of uncancelled charge. The gap of the film is closed in r²SCAN+rVV10, so electrons may have moved between its faces or into empty states. Its k-mesh is then too coarse, so its energies and the vacuum's step are unsure, and no band edge is given. The bare film that its change counts from is only metastable, 0.14 J/m² over one that has left the phase, in r²SCAN+rVV10.", "r²SCAN+rVV10": -5.87, "r²SCAN": -5.99, "PBEsol": -5.54, "LDA": -5.38}], "agreement": {"margin": 0.05, "all methods": {"on_each_member's_sign": {"agree": 3, "disagree": 0}, "on_each_pair's_order": {"agree": 3, "disagree": 0}}, "r²SCAN against r²SCAN+rVV10": {"on_each_member's_sign": {"agree": 3, "disagree": 0}, "on_each_pair's_order": {"agree": 3, "disagree": 0}, "mean_difference": -0.0633, "mean_absolute_difference_as_percent_of_the_mean_size": 1.4, "mean_absolute_difference_in_changes_between_members_as_percent_of_their_mean_size": 4.1}, "PBEsol against r²SCAN+rVV10": {"on_each_member's_sign": {"agree": 3, "disagree": 0}, "on_each_pair's_order": {"agree": 3, "disagree": 0}, "mean_difference": 0.203, "mean_absolute_difference_as_percent_of_the_mean_size": 4.4, "mean_absolute_difference_in_changes_between_members_as_percent_of_their_mean_size": 9.7}, "LDA against r²SCAN+rVV10": {"on_each_member's_sign": {"agree": 3, "disagree": 0}, "on_each_pair's_order": {"agree": 3, "disagree": 0}, "mean_difference": 0.257, "mean_absolute_difference_as_percent_of_the_mean_size": 5.5, "mean_absolute_difference_in_changes_between_members_as_percent_of_their_mean_size": 16.6}}}, {"quantity": "the polar shift in the film's middle, as a percentage of the crystal's", "methods_and_checks": ["Single points, in VASP unless another code is named, on r²SCAN+rVV10 structures that the learned potential PET-MAD searched, at 0 K with static nuclei. One-shot HSE06 is HSE06's energy and levels on r²SCAN+rVV10's orbitals, without self-consistency. It hasn't been checked against measurements. A search with twice the effort, from another seed, found a lower form, by over 0.02 J/m², in 3 of 34 films with an ending or moved ions that keep their phase. The largest gain was 0.09 J/m², or 8% of their mean surface energy. The records give the forms so found, but a film with no such start may have missed as much. With hydrogen on the faces, the levels depend on which of several nearly tied arrangements is lowest. In 33 of our first 94 watered films with several forms, those within 0.1 eV of each other differed by over 0.5 eV in the vacuum's step, and by up to 1.9 eV, or 30% of an ionisation energy."], "members": [{"member": "AlN", "note": "The bare film that its change counts from is only metastable, 0.69 J/m² over one that has left the phase, in r²SCAN+rVV10.", "r²SCAN+rVV10": 105.0}, {"member": "GaN", "r²SCAN+rVV10": 101.0}, {"member": "ZnO", "note": "Its faces have over 11 μC/cm² of uncancelled charge. The gap of the film is closed in r²SCAN+rVV10, so electrons may have moved between its faces or into empty states. Its k-mesh is then too coarse, so its energies and the vacuum's step are unsure, and no band edge is given. The bare film that its change counts from is only metastable, 0.14 J/m² over one that has left the phase, in r²SCAN+rVV10.", "r²SCAN+rVV10": 117.0}]}]}